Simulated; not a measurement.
{"formula": "IrICl2", "space_group": "P-1", "property": "band gap", "method": {"name": "HSE06, without phonons or spin–orbit coupling, but for the values that name the coupling", "program": "dft", "known_error": "We have no test on such crystals, and in our tests on nine compounds of Pd, Pt or Ir without moments, none an oxide, fluoride or chloride, HSE06 missed the measured gap by 0.3 eV on average, either way."}, "notes": ["If this gap lies between the filled and the empty d levels of Ir, excitations within that shell can absorb light far below it.", "HSE06's band edges were sought on its k-mesh, at points where the ground state's bands lie at or near their edges, and where its own levels pointed to a narrower gap. So a place that symmetry doesn't fix is usually taken from those bands, and is only rough.", "The change that spin–orbit coupling makes to the gap is from HSE06 made self-consistent with it.", "Coordinates of k are in the reciprocal axes of the conventional cell."], "structure": {"cell": {"a": 6.113, "b": 6.42, "c": 7.074, "alpha": 62.83, "beta": 63.56, "gamma": 61.74}, "sites": [["Ir", "2i", 0.1712, 0.1579, 0.0005], ["I", "2i", 0.2473, 0.5853, 0.7572], ["Cl", "2i", 0.0619, 0.785, 0.2194], ["Cl", "2i", 0.427, 0.0665, 0.2167]], "relaxed_in": "r²SCAN+rVV10", "starting_structure": "a calculated one from the Open Quantum Materials Database"}, "values": {"band_gap_eV": 2.63, "gap_type": "indirect", "valence_top_at": "zone-boundary point k = (0, 0.5, 0)", "conduction_bottom_at": "near k = (0.26, 0.33, 0.63)", "least_direct_gap_eV": 2.72, "least_direct_gap_at": "near k = (0.12, 0.51, −0.09)", "band_gap_with_spin_orbit_eV": 2.57, "least_direct_gap_with_spin_orbit_eV": 2.65}, "ground_state": {"method": "r²SCAN+rVV10", "program": "dft", "energy_above_hull_meV_per_atom": 12, "band_gap_eV": 1.68, "band_gap_with_spin_orbit_eV": 1.62, "magnetic_order": "none"}, "run_times": {"this_property": ["HSE06 single point with band energies, 2 runs (8 atoms): 15 s (3×3×3 k-mesh, bands at 4 k-points) and 26 s (60 k-points, bands at 13 k-points) on 16 vCPUs (Intel Xeon).", "HSE06+SOC single point with band energies (8 atoms, 3×3×3 k-mesh, bands at 4 k-points): 62 s on 16 vCPUs (AMD EPYC).", "Together these used 27 vCPU-minutes."]}}